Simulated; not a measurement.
{"series": "Loss of Et from ZrEtZ3 as a radical, in the gas", "what_changes": "the ligand Z, which stays", "about": "These values are gathered from the members' own records, and the series may have further members that aren't given here. A pair of members is compared in the methods that have both. The methods disagree on it if two put it in opposite orders, each by more than any stated margin, and it's otherwise too close to tell if one is within that margin. Signs are counted likewise. A percentage is null where the mean size is within the margin. Agreement between methods doesn't show that they're right.", "quantities": [{"quantity": "the reaction's enthalpy at 298 K, in kJ/mol", "methods_and_checks": ["Single points, in Gaussian bases, on PBE0-D3(BJ) structures, with shared vibrational and spin–orbit terms. CCSD(T) is in a triple-zeta basis, with MP2's correction to quadruple zeta. A member may never have been made. The check that follows covers only the members that are marked as within it. On 30 measured transition metals' bond enthalpies (nearly all to F, Cl or methyl, and none of them to Zr or Hf), ωB97M-V is off by a mean of 18 kJ/mol (4.8%), and passes the marks that were set beforehand."], "members": [{"member": "ZrEt4 (Z = Et)", "ωB97M-V": 292.4, "PBE0-D3(BJ)": 277.3, "r²SCAN-D4": 263.4, "ωB97M(2)": 290.7, "CCSD(T)": 292.8}, {"member": "ZrEtCl3 (Z = Cl)", "ωB97M-V": 272.7, "PBE0-D3(BJ)": 267.7, "r²SCAN-D4": 257.8, "ωB97M(2)": 275.1, "CCSD(T)": 275.6}, {"member": "ZrEt(NMe2)3 (Z = NMe2, dimethylamido)", "ωB97M-V": 288.3, "PBE0-D3(BJ)": 271.4, "r²SCAN-D4": 257.2, "ωB97M(2)": 286.6, "CCSD(T)": 284.7}, {"member": "ZrEt(OMe)3 (Z = OMe, methoxo)", "ωB97M-V": 275.6, "PBE0-D3(BJ)": 263.6, "r²SCAN-D4": 250.1, "ωB97M(2)": 274.1, "CCSD(T)": 275.0}], "agreement": {"margin": 4.0, "all methods": {"on_each_member's_sign": {"agree": 4, "disagree": 0}, "on_each_pair's_order": {"agree": 4, "disagree": 0, "too_close_to_tell": 2}}, "PBE0-D3(BJ) against ωB97M-V": {"on_each_member's_sign": {"agree": 4, "disagree": 0}, "on_each_pair's_order": {"agree": 4, "disagree": 0, "too_close_to_tell": 2}, "mean_difference": -12.2, "mean_absolute_difference_as_percent_of_the_mean_size": 4.3, "mean_absolute_difference_in_changes_between_members_as_percent_of_their_mean_size": 54.0}, "r²SCAN-D4 against ωB97M-V": {"on_each_member's_sign": {"agree": 4, "disagree": 0}, "on_each_pair's_order": {"agree": 4, "disagree": 0, "too_close_to_tell": 2}, "mean_difference": -25.1, "mean_absolute_difference_as_percent_of_the_mean_size": 8.9, "mean_absolute_difference_in_changes_between_members_as_percent_of_their_mean_size": 72.6}, "ωB97M(2) against ωB97M-V": {"on_each_member's_sign": {"agree": 4, "disagree": 0}, "on_each_pair's_order": {"agree": 5, "disagree": 0, "too_close_to_tell": 1}, "mean_difference": -0.625, "mean_absolute_difference_as_percent_of_the_mean_size": 0.6, "mean_absolute_difference_in_changes_between_members_as_percent_of_their_mean_size": 17.4}, "CCSD(T) against ωB97M-V": {"on_each_member's_sign": {"agree": 4, "disagree": 0}, "on_each_pair's_order": {"agree": 5, "disagree": 0, "too_close_to_tell": 1}, "mean_difference": -0.225, "mean_absolute_difference_as_percent_of_the_mean_size": 0.7, "mean_absolute_difference_in_changes_between_members_as_percent_of_their_mean_size": 28.6}}}, {"quantity": "the length of the bond that breaks, in Å", "methods_and_checks": ["Relaxed in PBE0-D3(BJ), in the DFT code. On 33 measured gas-phase bond lengths, PBE0-D3(BJ) is off by a mean of 0.009 Å (0.5%), and passes the marks that were set beforehand."], "members": [{"member": "ZrEt4 (Z = Et)", "PBE0-D3(BJ)": 2.226}, {"member": "ZrEtCl3 (Z = Cl)", "PBE0-D3(BJ)": 2.172}, {"member": "ZrEt(NMe2)3 (Z = NMe2, dimethylamido)", "PBE0-D3(BJ)": 2.265}, {"member": "ZrEt(OMe)3 (Z = OMe, methoxo)", "PBE0-D3(BJ)": 2.242}]}]}